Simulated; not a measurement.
{"formula": "Sc4Mn2Ga3C3", "space_group": "C2/c", "property": "altermagnetism and spin splitting", "method": {"name": "r²SCAN", "program": "dft", "known_error": "Its classing of a given order agreed with a second analysis for all 137 antiferromagnets in our tests, so it is as sure as the calculated order and structure."}, "notes": ["The remaining notes are on the crystal's structure and ground state.", "r²SCAN can give a metal moments that are too large, or that the real one lacks, and can choose the wrong order."], "structure": {"cell": {"a": 9.531, "b": 5.517, "c": 13.717, "beta": 103.57}, "sites": [["Sc", "8f", 0.116, 0.0776, 0.0944], ["Sc", "8f", 0.2152, 0.0851, 0.4057], ["Mn", "8f", 0.0608, 0.4139, 0.925], ["Ga", "4e", 0, 0.8536, 0.25], ["Ga", "8f", 0.1356, 0.4467, 0.2475], ["C", "4c", 0.25, 0.25, 0], ["C", "8f", 0.0786, 0.2639, 0.4998]], "relaxed_in": "r²SCAN", "starting_structure": "a calculated one from the Open Quantum Materials Database"}, "values": {"is_altermagnet": false, "largest_spin_moment_within_a_sphere_μB": 2.53, "best_other_order_less_best_altermagnet_meV_per_magnetic_atom": -230}, "ground_state": {"method": "r²SCAN", "program": "dft", "energy_above_hull_meV_per_atom": 27, "magnetic_order": "antiferromagnetic"}, "notes_on_the_results": {"notes": ["In the calculated order, spins are opposed in all of the Mn–Mn pairs at 2.76 Å. The real crystal's pattern can be another.", "It isn't an altermagnet, since an inversion takes one spin's atoms to the other's, which makes the two spins' bands the same at every k-point. Of the orders that were searched, the best altermagnet lies 230 meV per Mn higher. That compares the best order of each sort on the structure and k-points of the search's rougher runs, and so leaves out what each gains by relaxing."]}}